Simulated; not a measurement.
{"subject": "Segregation of Mo in place of Ni to the Σ3 (111)[1-10] symmetric tilt boundary of NiAl (CsCl type)", "series": ["Guests in place of Ni at the Σ3 (111)[1-10] symmetric tilt boundary of NiAl (CsCl type), in which the guest changes", "Mo in place of Ni at the grain boundaries of NiAl (CsCl type), in which the boundary changes"], "method": "Plane-wave PAW r²SCAN, at a cutoff of 480 eV, with no spin–orbit coupling, zero-point energy or entropy. The periodic cell has 128 sites and one guest for every 0.57 nm² of the boundary, 8.1 Å from its images. Its size is fixed, and its second boundary, whose atoms are held, is 13.6 Å away. The learned potential PET-MAD proposed forms at the boundary from 24 starts. r²SCAN relaxed 2 of those forms, mostly the likeliest to be lowest. The perfect crystal, in a cell of 128 sites, was searched likewise. Throughout, the perfect crystal included, the guest replaces one Ni atom. It may prefer another sort of site, which isn't compared here. A guest beside a vacancy wasn't tried, and a large one may lie lower there. Relaxations ran to 0.015 eV/Å, looser than the program's default, on 6 k-points with a Gaussian smearing of 0.25 eV. Each energy is a single point on 35 k-points, at a smearing of 0.15 eV, with a search for lower electronic states, extrapolated to no smearing. In those the program solves a few k-points and interpolates to the rest, which isn't its default, and the search's trials take a coarser mesh. The other cells' meshes are about as dense. The other methods are such single points on r²SCAN's lowest structures, scaled to their own volume of NiAl: PBEsol (360 eV, lengths × 0.9993) and RPBE (360 eV, lengths × 1.0186). Neighbours are an element's atoms up to 1.25 times as far as its nearest. A segregation energy is a form's energy less that of the guest's lowest form in the perfect crystal, so a negative one means that the boundary binds it. The perfect crystal's lowest form was also relaxed in r²SCAN in a cell of 432 sites. That changes its lowest energy by -0.12 eV in r²SCAN, and the segregation energies count from there. PBEsol and RPBE take r²SCAN's change. Whether the guest would dissolve or precipitate isn't tested.", "known_errors": "In our tests on 6 cases in conducting compounds, twice the area moved the lowest segregation energy by 0.03 eV on average (3% of the mean size, and at most 0.05 eV), and the change in the work of separation by 0.02 eV on average (2% of the mean size, and at most 0.03 eV). Harder searches on other potentials found a form over 0.05 eV lower, in the bulk or at the boundary, in 1 of 20 random cases, and on the faces in 1 of 20. The wider cells were of NiAl, RuAl and TiN, the searches were in those, ZrN and TaN, and neither had a silicide or an antisite. ", "lab_check": "Too few measurements could be compared to pass or fail our segregation energies in conducting compounds. Against the only one, a loosely measured free energy in NiAl, r²SCAN bound the guest too strongly, by 438% of the measured size.", "clean_boundary": {"method": "r²SCAN", "crystal": "CsCl type", "sigma": 3, "disorientation_deg": 60.0, "energy_J_m2": 0.834, "excess_volume_A": 0.34, "work_of_separation_J_m2": 3.69, "roomiest_hole_radius_A": 1.94, "roomiest_hole_radius_in_the_bulk_A": 1.6, "repeat_in_coincidence_cells": 1, "found_by": "A search of 665 trials on interatomic potentials, ranked by the learned PET-MAD, varied the grains' slide, the boundary's number of atoms and its repeat, at the crystal's composition. r²SCAN relaxed the lowest candidates, and this is the lowest of those that ended soundly, or the simplest that ties with it."}, "in_the_perfect_crystal": [{"form": "in place of Ni", "r²SCAN": {"site_without_the_guest": {"neighbours": "8 Al at a mean 2.48 Å and 6 Ni at a mean 2.86 Å", "Voronoi_volume_A3": 11.7}, "guest_to_neighbours_A": {"Al": [2.54, 2.55, 2.55, 2.55, 2.55, 2.55, 2.55, 2.55], "Ni": [2.9, 2.9, 2.9, 2.9, 2.9, 2.9]}, "guest_Voronoi_volume_A3": 12.6, "largest_move_of_the_host_A": 0.07, "guest_Bader_charge_e": -2.76, "guest_Hirshfeld_moment_muB": 0.0}, "PBEsol": {"guest_Hirshfeld_moment_muB": 0.0}, "RPBE": {"guest_Hirshfeld_moment_muB": 0.0}}], "at_the_boundary": [{"form": "in place of Ni, 2.6 Å from the plane", "such_places_per_nm2": 14.08, "r²SCAN": {"site_without_the_guest": {"neighbours": "8 Al at a mean 2.51 Å and 6 Ni at a mean 2.81 Å", "Voronoi_volume_A3": 11.9}, "guest_to_neighbours_A": {"Al": [2.55, 2.55, 2.55, 2.57, 2.57, 2.57, 2.59, 2.64], "Ni": [2.76, 2.76, 2.77, 2.92, 2.92, 2.92]}, "guest_Voronoi_volume_A3": 12.7, "largest_move_of_the_host_A": 0.08, "guest_Bader_charge_e": -2.24, "guest_Hirshfeld_moment_muB": 0.0, "segregation_energy_eV": -0.27}, "PBEsol": {"guest_Hirshfeld_moment_muB": 0.0}, "RPBE": {"guest_Hirshfeld_moment_muB": 0.0}}, {"form": "in place of Ni, 1.2 Å from the plane", "such_places_per_nm2": 14.08, "r²SCAN": {"site_without_the_guest": {"neighbours": "7 Al at a mean 2.49 Å and 4 Ni at a mean 2.63 Å", "Voronoi_volume_A3": 11.8}, "guest_to_neighbours_A": {"Ni": [2.27], "Al": [2.54, 2.54, 2.54, 2.58, 2.69, 2.69, 2.7]}, "guest_Voronoi_volume_A3": 13.4, "largest_move_of_the_host_A": 0.17, "guest_Bader_charge_e": -2.17, "guest_Hirshfeld_moment_muB": 0.0, "segregation_energy_eV": 0.55}}], "lowest_form": {"segregation_energy_eV": {"r²SCAN": -0.27, "PBEsol": -0.28, "RPBE": -0.24}, "agreement": "The methods agree on the sign. In r²SCAN, PBEsol and RPBE the boundary binds the guest. They span 0.04 eV, or 14% of the largest."}, "cohesion": {"method": "The cell is parted at the weakest cut that was found for the clean boundary (others may be as weak) by 13 Å of vacuum, with a dipole correction, and relaxed. The change in the work of separation is the guest's energy on the faces less that in its lowest form at the boundary (Rice and Wang's measure), so a positive one strengthens it and a negative one embrittles it. This is ideal brittle parting, with no plasticity, and it matters only as far as the guest gathers there. r²SCAN relaxed 3 of the potential's forms on the faces.", "lab_check": "Too few measurements could be compared to pass or fail our changes to cohesion in conducting compounds. r²SCAN had the right sign for 0 of 2 guests that mechanical tests find to strengthen NiAl's boundaries, or for 2 of 2 with the guest left where the cut finds it. No other compound was checked.", "doubts": ["Some of these results are doubtful; see the notes after them."], "with_the_guest_in_its_lowest_form_on_or_just_under_either_face": {"form": "in place of Ni, 1.2 Å beneath the outermost plane of a face that ends in Ni", "r²SCAN": {"site_without_the_guest": {"neighbours": "7 Al at a mean 2.50 Å and 6 Ni at a mean 2.79 Å", "Voronoi_volume_A3": 13.1}, "guest_to_neighbours_A": {"Al": [2.57, 2.57, 2.57, 2.65, 2.66, 2.66, 2.7], "Ni": [2.58, 2.59, 2.59, 2.99, 2.99, 2.99]}, "guest_Voronoi_volume_A3": 14.4, "largest_move_of_the_host_A": 0.18, "guest_Bader_charge_e": -0.85, "guest_Hirshfeld_moment_muB": 1.03, "change_in_work_function_eV": 0.12, "segregation_energy_eV": -0.35}, "PBEsol": {"guest_Hirshfeld_moment_muB": 0.0}, "RPBE": {"guest_Hirshfeld_moment_muB": 0.5}, "change_in_work_of_separation_eV_per_guest": {"r²SCAN": -0.08, "PBEsol": 0.0, "RPBE": 0.09}, "at_this_coverage": {"r²SCAN": {"J_m2": -0.02, "percent_of_the_clean_work": -0.6}}, "agreement": "The methods disagree on the sign. In r²SCAN it lowers the work of separation of the boundary. In RPBE it raises the work of separation of the boundary. In PBEsol the value is within 0.05 eV of zero. They span 0.17 eV, or 189% of the largest."}, "with_the_guest_left_where_that_cut_finds_it": "the same form", "notes_on_the_results": {"doubts": ["So its faces are metastable, and the value of a guest that disturbs them is unsure by up to about 0.7 eV."]}}, "structure": {"about": "The lowest form at the boundary, relaxed in r²SCAN, in Å, from the guest outwards. The boundary is normal to z.", "cell": [[8.1, 0.0, 0.0], [4.05, 7.015, 0.0], [0.0, 0.0, 27.127]], "atoms": "Mo 0.00 0.00 0.00; Al -2.07 -1.20 0.88; Al 0.00 2.39 0.88; Al 2.07 -1.20 0.88; Al 2.07 1.19 -0.96; Al -2.07 1.19 -0.96; Al 0.00 -2.39 -0.96; Al 0.00 0.00 -2.59; Al 0.00 0.00 2.64; Ni -2.05 1.19 1.42; Ni 0.00 -2.37 1.42; Ni 2.06 1.19 1.42; Ni 0.00 2.35 -1.73; Ni 2.04 -1.18 -1.73; Ni -2.04 -1.18 -1.73; Ni -4.05 0.00 0.00; Ni -2.03 -3.50 0.00; Ni 2.04 1.18 -3.43; Ni -2.04 1.18 -3.43; Ni 0.00 -2.36 -3.43; Ni -2.02 1.17 3.79; Ni 0.00 -2.34 3.79; Ni 2.03 1.17 3.79; Al 4.05 2.34 0.83; Al -4.05 -2.34 -0.92; Al 2.02 3.51 -2.55; Al 4.05 0.00 -2.55; Al 0.00 2.34 -4.21; Al 2.03 -1.17 -4.21; Al 2.05 3.49 2.61; Al 4.05 0.03 2.61; Al -2.03 -1.17 -4.21; Ni -4.05 -2.34 1.44; Al -2.03 -1.17 4.38; Al 0.00 2.35 4.37; Al 2.04 -1.17 4.37; Ni 4.05 2.34 -1.73; Ni 0.00 0.00 -5.01; Ni 0.00 0.00 5.18; Ni -4.05 -2.34 -3.33; Ni -4.04 -2.34 3.78; Al 4.05 2.34 -4.23; Al 2.02 1.17 -5.88; Al -2.03 1.17 -5.88; Al 0.00 -2.34 -5.88; Al 4.05 2.34 4.37; Ni 2.03 3.50 -5.02; Ni 4.05 0.00 -5.02; Al -2.02 1.17 6.13; Al 0.00 -2.33 6.13; Al 2.02 1.17 6.13; Ni -4.05 0.01 5.20; Ni 2.03 3.51 5.20; Ni -6.07 -3.50 0.00; Ni 0.00 2.34 -6.70; Ni 2.02 -1.17 -6.70; Ni -2.03 -1.17 -6.70; Ni 0.00 2.34 6.89; Ni 2.02 -1.17 6.89; Ni -2.02 -1.17 6.90; Al 6.07 3.51 -2.55; Al 0.00 0.00 -7.46; Al 6.05 3.49 2.61; Al -4.05 -2.34 -5.86; Al -4.05 -2.34 6.13; Al 0.00 0.00 7.71; Ni 4.05 2.34 -6.72; Ni 4.05 2.34 6.89; Al -4.05 -0.01 -7.46; Al -2.03 -3.51 -7.46; Ni 6.07 3.50 -5.02; Al -4.05 0.00 7.72; Al -2.03 -3.51 7.72; Ni 2.02 1.17 -8.40; Ni -2.03 1.17 -8.40; Ni -0.01 -2.35 -8.40; Ni 6.07 3.51 5.20; Ni 2.02 1.17 8.57; Ni -2.03 1.17 8.57; Ni 0.00 -2.34 8.57; Al -0.01 2.33 -9.22; Al 2.02 -1.17 -9.22; Al -2.03 -1.17 -9.22; Ni -4.06 -2.34 -8.40; Al 0.00 2.34 9.38; Al 2.02 -1.17 9.38; Al -2.03 -1.17 9.38; Ni -4.05 -2.34 8.58; Ni -0.01 0.00 -9.80; Ni 0.00 0.00 10.19; Al -6.07 -3.51 -7.46; Al 4.04 2.33 -9.22; Al -6.07 -3.51 7.72; Al 4.05 2.34 9.38; Ni 2.02 3.50 -9.80; Ni 4.04 0.00 -9.80; Ni 2.02 3.51 10.18; Ni 4.05 0.00 10.18; Al 2.02 1.17 -10.98; Al -2.03 1.17 -10.98; Al -0.01 -2.34 -10.98; Al 2.02 1.17 11.04; Al -2.03 1.17 11.04; Al 0.00 -2.34 11.04; Al -4.06 -2.34 -10.98; Al -4.05 -2.34 11.04; Ni 6.07 3.50 -9.80; Ni 0.00 2.34 11.86; Ni 2.02 -1.17 11.86; Ni -2.03 -1.17 11.87; Ni -0.01 0.00 -12.16; Ni 6.07 3.51 10.18; Al 0.00 0.00 12.63; Ni 4.05 2.34 11.87; Ni 2.02 3.50 -12.16; Ni 4.04 0.00 -12.16; Al -0.01 2.33 -12.74; Al 2.02 -1.17 -12.74; Al -2.03 -1.17 -12.74; Al 4.05 0.00 12.63; Al 2.02 3.50 12.63; Al 4.04 2.33 -12.74; Ni 2.02 1.17 -13.56; Ni -0.01 -2.34 -13.56; Ni -2.03 1.17 -13.56; Ni 6.07 3.50 -12.16; Ni -4.06 -2.34 -13.56; Al 6.07 3.51 12.63"}, "run_times": ["relaxations with the learned potential PET-MAD, which propose the guest's sites, 3 runs (128 atoms): 60 to 167 s each on 16 vCPUs (AMD EPYC, Intel Xeon).", "r²SCAN relaxation, 12 runs (128 atoms): 86 to 670 s each on 8 vCPUs (AMD EPYC, Intel Xeon).", "r²SCAN single point, with a search for lower electronic states, in the DFT code, 2 runs (128 atoms): 30 to 32 s each on one H200.", "r²SCAN single point, with a search for lower electronic states, in the DFT code, 6 runs (128 to 432 atoms): 40 to 182 s each on one H100.", "PBEsol stresses of the perfect crystal, for its lattice, in the DFT code (2 atoms): 5 s on 16 vCPUs (AMD EPYC).", "PBEsol single point, with a search for lower electronic states, in the DFT code (128 atoms): 20 s on one H200.", "PBEsol single point, with a search for lower electronic states, in the DFT code, 4 runs (128 atoms): 56 to 231 s each on 16 vCPUs (AMD EPYC).", "RPBE stresses of the perfect crystal, for its lattice, in the DFT code (2 atoms): 7 s on 16 vCPUs (AMD EPYC).", "RPBE single point, with a search for lower electronic states, in the DFT code (128 atoms): 25 s on one H200.", "RPBE single point, with a search for lower electronic states, in the DFT code, 4 runs (128 atoms): 88 to 352 s each on 16 vCPUs (AMD EPYC, Intel Xeon).", "r²SCAN single point, with a search for lower electronic states, in the DFT code, 5 runs (128 atoms): 340 to 1,239 s each on 16 vCPUs (AMD EPYC, Intel Xeon).", "r²SCAN single point, with a search for lower electronic states, in the DFT code, in which at least one calculation stopped for want of memory (128 atoms): 1,227 s on 16 vCPUs (Intel Xeon).", "r²SCAN relaxation, 2 runs (128 to 432 atoms): 15 to 20 s each on one H100.", "PBEsol single point, with a search for lower electronic states, in the DFT code (128 atoms): 34 s on one H100.", "RPBE single point, with a search for lower electronic states, in the DFT code (128 atoms): 37 s on one H100."]}